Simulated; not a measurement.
{"formula": "KTiVF6", "space_group": "C2/c", "property": "Bader charges", "method": {"name": "r²SCAN+U (U = 1.4 eV on Ti and 1 eV on V), with Bader's analysis of the density", "program": "our DFT code", "known_error": "In our tests on over 100 crystals, our DFT code's and VASP's mean charges of an element differed by 0.01 e in the median, and by about 0.3 e at most, in perchlorates, where our DFT code's match a calculation with all the electrons."}, "notes": ["A Bader charge is not an oxidation state: in a salt it's usually smaller, and in an alloy it also counts how the atoms share the space.", "Our own script averages the atoms' charges, and gives any maximum of the density on a bond between two like atoms of a non-metal or metalloid to those atoms.", "The remaining notes are on the crystal's structure and ground state.", "The crystal's structure is within 0.1 Å of space group P-31c.", "In our tests on five chlorides and bromides, the gap in r²SCAN with a U was up to 1.5 eV too narrow. We have tested no fluoride, whose gap may be several eV too narrow.", "r²SCAN+U can choose the wrong magnetic order, or give one to a crystal that really has none.", "With a U, an order of the d orbitals can distort a crystal far more than it really does."], "values": {"mean_charges_e": {"K": 0.92, "Ti": 2.2, "V": 1.62, "F": -0.79}, "mean_basin_volumes_Å3": {"K": 20.6, "Ti": 8.2, "V": 10.9, "F": 16.5}}, "structure": {"cell": {"a": 5.47, "b": 9.54, "c": 11.116, "beta": 90}, "sites": [["K", "4a", 0, 0, 0], ["Ti", "4e", 0, 0.334, 0.25], ["V", "4e", 0, 0.6678, 0.25], ["F", "8f", 0.1296, 0.4932, 0.1552], ["F", "8f", 0.171, 0.1884, 0.1553], ["F", "8f", 0.192, 0.1824, 0.6526]], "relaxed_in": "r²SCAN+U (U = 1.4 eV on Ti and 1 eV on V)", "starting_structure": "a calculated one from the Alexandria database"}, "ground_state": {"method": "r²SCAN+U", "program": "our DFT code", "energy_above_hull_meV_per_atom": 44, "magnetic_order": "antiferromagnetic"}, "notes_on_the_results": {"notes": ["The basins leave out 5% of the cell, where the density is under 0.001 electrons per bohr³.", "The remaining notes are on the crystal's structure and ground state.", "The crystal's relaxation began in space group P-31c with 18 atoms in the primitive cell, and didn't keep that symmetry."]}, "run_times": {"this_property": ["Our DFT code, r²SCAN+U single point with Bader charges (36 atoms, 64 k-points, spin-polarised): 72 s on 16 vCPUs (Intel Xeon)."]}}